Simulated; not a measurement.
{"formula": "C12H12Cu2N8", "space_group": "P2_1/c", "property": "electric field gradients and quadrupole couplings", "method": {"name": "r²SCAN+rVV10", "program": "dft", "known_error": "In our tests on 74 crystals, 83 quadrupole couplings of various elements lay typically 10% from the measured ones, and within 25% four times in five, though small ones can be far off."}, "notes": ["The gradients are for atoms at rest. Vzz is the tensor's principal value of largest size. A coupling is the size of eQVzz/h, for the isotope's tabulated quadrupole moment Q (Stone, IAEA, INDC(NDS)-0833, 2021). A site's number counts its element's sites in the structure's order.", "Our tests had no ²H, and no ¹⁴N in a molecule. Where water or a CH₃, NH₃ or NH₄ group turns, a measured coupling is an average, and can be far smaller.", "The remaining notes are on the crystal's structure and ground state.", "The gap in r²SCAN+rVV10 is typically 20 to 30% too narrow, by our tests."], "caution": "Some of these results are doubtful; see the notes after them.", "values": {"sites": {"Cu": {"Vzz_1e21_V_per_m2": 14.0, "asymmetry": 0.03, "Vzz_axis": "at 84° to its shortest bond (to N)", "isotope": "63Cu", "quadrupole_coupling_size_MHz": 74.6, "highest_NQR_line_MHz": 37.3}, "C1": {"Vzz_1e21_V_per_m2": 2.29, "asymmetry": 0.97}, "C2": {"Vzz_1e21_V_per_m2": 2.26, "asymmetry": 0.97}, "C3": {"Vzz_1e21_V_per_m2": 1.06, "asymmetry": 0.47}, "C4": {"Vzz_1e21_V_per_m2": -2.48, "asymmetry": 0.02}, "C5": {"Vzz_1e21_V_per_m2": 0.99, "asymmetry": 0.46}, "C6": {"Vzz_1e21_V_per_m2": -2.47, "asymmetry": 0.19}, "N1": {"Vzz_1e21_V_per_m2": -6.33, "asymmetry": 0.2, "isotope": "14N", "quadrupole_coupling_size_MHz": 3.13, "highest_NQR_line_MHz": 2.5}, "N2": {"Vzz_1e21_V_per_m2": 2.37, "asymmetry": 0.74, "isotope": "14N", "quadrupole_coupling_size_MHz": 1.17, "highest_NQR_line_MHz": 1.1}, "N3": {"Vzz_1e21_V_per_m2": 7.99, "asymmetry": 0.39, "isotope": "14N", "quadrupole_coupling_size_MHz": 3.95, "highest_NQR_line_MHz": 3.35}, "N4": {"Vzz_1e21_V_per_m2": 2.1, "asymmetry": 0.77, "isotope": "14N", "quadrupole_coupling_size_MHz": 1.04, "highest_NQR_line_MHz": 0.976}, "H1": {"Vzz_1e21_V_per_m2": 2.73, "asymmetry": 0.04, "isotope": "2H", "quadrupole_coupling_size_MHz": 0.188, "highest_NQR_line_MHz": 0.143}, "H2": {"Vzz_1e21_V_per_m2": 2.73, "asymmetry": 0.05, "isotope": "2H", "quadrupole_coupling_size_MHz": 0.189, "highest_NQR_line_MHz": 0.144}, "H3": {"Vzz_1e21_V_per_m2": 2.72, "asymmetry": 0.03, "isotope": "2H", "quadrupole_coupling_size_MHz": 0.188, "highest_NQR_line_MHz": 0.143}, "H4": {"Vzz_1e21_V_per_m2": 2.8, "asymmetry": 0.04, "isotope": "2H", "quadrupole_coupling_size_MHz": 0.194, "highest_NQR_line_MHz": 0.147}, "H5": {"Vzz_1e21_V_per_m2": 2.72, "asymmetry": 0.05, "isotope": "2H", "quadrupole_coupling_size_MHz": 0.188, "highest_NQR_line_MHz": 0.143}, "H6": {"Vzz_1e21_V_per_m2": 2.79, "asymmetry": 0.05, "isotope": "2H", "quadrupole_coupling_size_MHz": 0.193, "highest_NQR_line_MHz": 0.147}}}, "structure": {"cell": {"a": 3.765, "b": 18.238, "c": 9.943, "beta": 94.16}, "sites": [["Cu", "4e", 0.1292, 0.137, 0.2881], ["C", "4e", 0.0928, 0.0074, 0.6337], ["C", "4e", 0.1673, 0.0625, 0.5425], ["C", "4e", 0.1867, 0.0162, 0.7812], ["C", "4e", 0.2035, 0.721, 0.617], ["C", "4e", 0.3493, 0.1318, 0.5881], ["C", "4e", 0.4871, 0.6525, 0.4677], ["N", "4e", 0.0723, 0.055, 0.4096], ["N", "4e", 0.0702, 0.7274, 0.1616], ["N", "4e", 0.3381, 0.6599, 0.5797], ["N", "4e", 0.3732, 0.1388, 0.1305], ["H", "4e", 0.0965, 0.069, 0.8175], ["H", "4e", 0.067, 0.5277, 0.3372], ["H", "4e", 0.1565, 0.173, 0.6165], ["H", "4e", 0.4746, 0.0137, 0.8043], ["H", "4e", 0.4941, 0.1549, 0.5068], ["H", "4e", 0.5327, 0.1226, 0.6763]], "relaxed_in": "r²SCAN+rVV10", "starting_structure": "a measured one from the Crystallography Open Database"}, "ground_state": {"method": "r²SCAN+rVV10", "program": "dft", "energy_above_hull_meV_per_atom": 226, "magnetic_order": "none"}, "notes_on_the_results": {"notes": ["Among the atoms of Cu, Vzz lies along 2 different directions.", "By Löwdin's projections, Cu's d orbitals hold 9.67 electrons, and dxy + dx²−y² − (dxz + dyz)/2 − dz² is −0.10, with z along the axis of Vzz. These counts move charge from anions to cations, so they compare only between sites with like neighbours, and to about 0.03 electron. A positive imbalance makes Vzz more positive, but uneven p orbitals, which aren't counted, often outweigh it.", "Where the asymmetry is near 1, Vzz's sign and axis say little.", "The remaining notes are on the crystal's structure and ground state.", "Its volume ends 6% smaller than in the measured structure from which it began. The calculation leaves out thermal and zero-point expansion."]}, "run_times": {"this_property": ["r²SCAN+rVV10 single point with electric field gradients (68 atoms, 54 k-points): 32 s on 16 vCPUs (AMD EPYC).", "r²SCAN+rVV10 single point (68 atoms, 54 k-points): 55 s on 16 vCPUs (AMD EPYC).", "Together these used 23 vCPU-minutes."]}}